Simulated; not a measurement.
{"formula": "Sr2AuO3", "space_group": "Immm", "property": "Mössbauer parameters", "of": {"nucleus": "197Au"}, "method": {"name": "r²SCAN", "program": "dft", "known_error": "Those of linear gold(I) were 11 to 38% too small, and those of square-planar gold(III) up to 1.9 mm/s off, most of all where the measured one is near zero."}, "notes": ["Spin–orbit coupling is left out, which can move the gradients at and beside Au. In our tests it moved some heavy elements' by next to nothing, and Bi's in Bi₂Se₃ by over half."], "values": {"sites": {"Au": {"isomer_shift_mm_per_s": null, "quadrupole_splitting_mm_per_s": 4.22, "Vzz_1e21_V_per_m2": 39.4, "asymmetry": 0.25, "Vzz_axis": "along a"}}}, "structure": {"cell": {"a": 3.494, "b": 4.316, "c": 12.733}, "sites": [["Sr", "4i", 0, 0, 0.3532], ["Au", "2a", 0, 0, 0], ["O", "2d", 0.5, 0, 0.5], ["O", "4i", 0, 0, 0.163]], "relaxed_in": "r²SCAN", "starting_structure": "a calculated one from the Alexandria database"}, "ground_state": {"method": "r²SCAN", "program": "dft", "energy_above_hull_meV_per_atom": 81, "magnetic_order": "none", "kind_of_order_is_decided_in_this_method": false}, "notes_on_the_results": {"notes": ["The parameters are for atoms at rest. Velocities are for the γ ray of 77.3 keV. The splitting has the sign of eQVzz, for the ground level's tabulated quadrupole moment Q of +547 mb (Stone, IAEA, INDC(NDS)-0833, 2021).", "At Au the isomer shift comes out as +0.90 mm/s.", "By Löwdin's projections in the DFT code, Au's d orbitals hold 9.29 electrons, and dxy + dx²−y² − (dxz + dyz)/2 − dz² is −0.30, with z along the axis of Vzz. These counts move charge from anions to cations, so they compare only between sites with like neighbours, and to about 0.03 electron. A positive imbalance makes Vzz more positive, but uneven p orbitals, which aren't counted, often outweigh it.", "The isomer shift is against a source in Pt, from the density at the nucleus by a straight line that is fitted to the measured shifts of 12 sites. It misses those by nearly a fifth of their range, so the shift isn't given as a value."]}, "run_times": {"this_property": ["r²SCAN single point with electric field gradients (6 atoms, 4,500 k-points): 60 s on 4 vCPUs (Intel Xeon).", "r²SCAN single point with electric field gradients on a coarser k-mesh as a check (6 atoms, 1,875 k-points): 19 s on 4 vCPUs (Intel Xeon).", "r²SCAN single point (6 atoms, 972 k-points): 15 s on 4 vCPUs (AMD EPYC).", "Together these used 6.3 vCPU-minutes."]}}